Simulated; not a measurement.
{"material": "amorphous SiO₂/largely crystalline HfO₂ with an oxide layer of 75% Ge and 25% Pr", "family": "dipole layers between amorphous silica and largely crystalline hafnia", "design": {"dopant": "Ge", "codopant": "Pr", "share": 25}, "added_cations_1e14_per_cm2": {"Ge": 5.44, "Pr": 1.81}, "method": "Learned potentials made this structure. NEP89 quenched the two films, and PET-MAD relaxed them, and then, with every mass set to 25 u, melted the middle of the stack at 5000 K, held it at 3200 K for 4.5 ps, cooled it to 1400 K in 9 ps and then to 100 K, and relaxed it. r²SCAN in our DFT code at 500 eV (PAW, Γ point, dipole correction) then relaxed it for up to 12 steps, towards 0.12 eV/Å. Atoms tagged 0 stayed where the potentials put them, and those tagged 2 moved as one body. The undoped stacks' and crystalline oxides' values were calculated beforehand in our DFT code, with the same PAW files. A threshold shift is the vacuum step of a blank, which is the same stack with a layer of HfO₂, less this stack's. The learned potential is poor for open 4f shells, so it melted La in place of Pr, and only the DFT relaxation tells the two apart. There Pr is trivalent, with its 4f electrons held in the core, so their levels are left out of the gap.", "check_against_measurements": "This method missed its check: for six elements, differences between mean shifts were 0.32 V off, where 0.25 was allowed and predicting no change gives 0.44. That supports a large change's direction, and not its size. The other quantities are unchecked. No measured shift was compared for Ge. No measured shift was compared for Pr.", "limits": "There is no silicon channel, gate metal or fixed charge, and the layer was put at the interface by hand. The potentials have no explicit long-range electrostatics. PET-MAD's energies favour large dipoles more than r²SCAN's do, so it probably exaggerates differences between layers. The slab's free faces can set its gap. The melt's height is fixed by an assumed volume for each oxide, which the added thickness mostly repeats.", "note": "This is one small glass. Its step scatters from glass to glass by 0.6 to 1.2 V, depending on the layer, so only the mean of many is a prediction. A state's shares are as our DFT code divides it among the atoms, and another division would give other shares.", "caution": "Some of these results are doubtful; see the notes after them.", "zero_of_the_shifts": "The blank only adds HfO₂ to HfO₂, which should shift nothing, yet its vacuum step lies 0.26 ± 0.05 V from that of the stack with no layer, for an unknown cause. So the zero of these shifts is unsure by about that much, and those from the blank were mostly more negative than the measured ones. This layer's mean shift is negative from the blank and positive from the stack with no layer, so the calculation doesn't show which way it moves a threshold.", "threshold_shift_of_all_cells_V": {"mean": -0.194, "standard_error": 0.071, "cells": 126, "mean_from_the_stack_with_no_layer": 0.079}, "r2SCAN": {"vacuum_step_hafnia_less_silica_eV": -1.855, "slab_gap_eV": 4.133, "highest_filled_state_shares": {"Si": 0.0, "O": 0.96, "Hf": 0.04, "Ge": 0.0, "Pr": 0.0}, "lowest_empty_state_shares": {"Si": 0.0, "O": 0.51, "Hf": 0.32, "Ge": 0.16, "Pr": 0.01}, "threshold_shift_V": 0.382, "largest_force_left_eV_per_angstrom": 0.049, "dopants": {"Ge": {"effective_coordination_number": 4.18, "oxygen_bond_angstrom": 1.781, "share_of_its_oxygens_on_Si": 0.27, "share_of_its_oxygens_on_Hf": 0.59}, "Pr": {"effective_coordination_number": 5.76, "oxygen_bond_angstrom": 2.413, "share_of_its_oxygens_on_Si": 0.08, "share_of_its_oxygens_on_Hf": 0.85}}, "Si_O_Si_bridges": 43, "oxygens_on_one_Si": 10, "O_O_bonds": 0}, "structure_from_the_learned_potentials": {"cell_angstrom": [10.5, 10.5, 29.0], "elements": "Si Si O O O O O Si O O Si O O O Si O O O Si O O Si Si O O O O Si O O O O Si O Si O Si O Si O O O O O Si O Si Si Si O O Si Si O O O O O O Si O O O O O Si O Si Si O Si O O O O Hf O Hf Hf Hf O O O O O O Hf Hf Hf O O O Hf Hf Hf O O O O O Hf O O O O Hf Hf O O Hf O Hf O O O Hf Hf O O O Hf Hf O O Hf O Hf Hf O Hf O Hf O O O O O O O O O O O O O O O Ge O O Ge O O O Ge O O Pr O O Ge O O O Pr Ge Ge", "tags": "00011101010000001100100100011011000111101101111110000000010110110001011022212212211211211212211211212222111122221212121212111122212211111111222211111111111111111111111", "positions_angstrom": [[7.484, 8.54, 6.098], [7.099, 0.85, 6.086], [1.597, 6.34, 5.756], [5.892, 0.974, 11.95], [5.798, 3.615, 11.848], [8.284, 10.291, 11.445], [4.735, 9.194, 8.764], [5.324, 7.457, 11.722], [6.748, 2.186, 5.22], [0.33, 0.684, 10.829], [2.865, 2.581, 6.223], [6.34, 3.605, 7.331], [8.898, 7.745, 6.145], [1.711, 3.65, 5.786], [1.023, 4.974, 6.397], [5.766, 0.5, 6.986], [3.202, 5.245, 11.943], [2.329, 5.631, 14.496], [5.43, 6.338, 5.861], [4.28, 2.982, 5.583], [8.206, 4.598, 11.85], [6.027, 9.98, 8.237], [9.657, 0.68, 7.917], [10.057, 3.004, 11.277], [5.428, 6.012, 7.477], [2.886, 7.628, 7.712], [1.308, 4.886, 7.999], [2.39, 10.291, 14.442], [1.874, 6.423, 9.967], [9.919, 5.189, 6.205], [6.619, 0.193, 9.549], [1.283, 0.96, 14.823], [6.574, 5.019, 8.113], [10.076, 2.051, 8.711], [5.82, 3.424, 5.79], [1.808, 2.776, 10.054], [6.685, 10.329, 11.126], [3.681, 2.358, 12.703], [3.295, 5.786, 10.412], [6.456, 7.503, 5.432], [4.354, 2.13, 10.148], [10.051, 5.279, 10.086], [7.07, 8.876, 7.646], [4.385, 6.996, 10.452], [6.723, 4.806, 11.305], [6.589, 4.813, 9.692], [9.762, 4.565, 11.509], [4.916, 2.262, 11.68], [9.672, 10.051, 10.634], [3.097, 2.569, 7.822], [2.08, 8.963, 5.626], [1.762, 10.338, 6.457], [2.645, 7.499, 6.108], [8.332, 1.097, 7.106], [2.472, 10.2, 7.9], [7.482, 9.965, 5.286], [10.321, 6.966, 8.156], [2.564, 9.028, 10.157], [4.007, 6.961, 5.418], [0.638, 5.907, 9.084], [4.439, 7.49, 13.115], [2.395, 1.121, 5.702], [9.407, 10.017, 9.028], [3.695, 4.551, 9.468], [0.201, 0.15, 6.786], [9.241, 6.435, 7.035], [7.943, 5.784, 7.726], [0.338, 2.16, 10.169], [3.154, 8.936, 8.634], [1.68, 7.511, 12.606], [3.24, 2.992, 9.352], [5.884, 4.93, 5.134], [5.657, 4.085, 21.85], [5.659, 7.585, 21.843], [8.185, 0.592, 22.044], [7.847, 2.279, 17.972], [8.182, 7.59, 22.041], [4.401, 0.585, 23.427], [0.132, 0.706, 19.716], [9.65, 4.088, 23.439], [2.931, 7.582, 22.034], [6.658, 7.738, 18.163], [1.526, 5.882, 20.317], [0.41, 0.598, 21.846], [1.55, 7.195, 18.263], [9.109, 0.626, 18.189], [4.402, 4.083, 23.433], [5.492, 0.424, 16.37], [3.032, 2.698, 14.527], [5.69, 2.337, 23.807], [6.382, 6.268, 11.896], [0.406, 4.085, 21.856], [9.651, 7.588, 23.428], [8.101, 9.383, 18.628], [5.645, 4.013, 19.732], [3.251, 2.331, 23.862], [7.065, 9.457, 16.064], [1.637, 4.192, 18.638], [0.442, 9.34, 23.79], [4.257, 9.117, 19.56], [1.819, 9.336, 22.323], [0.408, 7.584, 21.845], [2.935, 0.588, 22.037], [3.252, 9.333, 23.848], [6.667, 5.802, 20.244], [0.162, 7.662, 19.718], [2.88, 2.358, 18.6], [10.042, 5.762, 15.491], [8.501, 5.843, 23.861], [9.654, 0.589, 23.43], [5.661, 0.595, 21.848], [1.815, 2.335, 22.336], [4.645, 8.902, 16.533], [5.69, 9.336, 23.795], [9.708, 5.599, 19.447], [7.067, 5.838, 22.332], [5.082, 4.822, 16.61], [8.182, 4.088, 22.053], [3.794, 0.698, 14.937], [3.252, 5.838, 23.858], [5.464, 7.489, 19.827], [7.069, 9.34, 22.331], [1.409, 9.394, 19.991], [9.39, 3.102, 16.887], [5.222, 0.39, 19.76], [4.342, 2.212, 20.07], [4.399, 7.583, 23.422], [1.814, 5.832, 22.335], [8.503, 9.339, 23.859], [0.566, 2.131, 16.307], [0.441, 5.84, 23.807], [7.066, 2.339, 22.338], [4.077, 0.77, 17.881], [4.35, 3.745, 18.161], [9.438, 9.435, 20.103], [1.674, 2.104, 20.246], [4.127, 5.937, 19.686], [6.763, 9.292, 20.245], [9.38, 7.898, 18.094], [1.237, 0.973, 17.945], [8.503, 2.338, 23.866], [5.69, 5.837, 23.799], [0.442, 2.335, 23.81], [2.931, 4.084, 22.05], [6.811, 4.26, 17.909], [6.335, 6.373, 15.927], [0.121, 5.224, 12.686], [6.129, 8.019, 16.455], [6.687, 1.977, 16.351], [6.945, 2.447, 19.957], [2.968, 6.516, 13.15], [6.554, 0.363, 18.256], [2.158, 9.03, 15.354], [0.97, 3.392, 14.604], [2.601, 5.801, 18.69], [2.345, 10.109, 12.809], [2.422, 2.76, 16.572], [8.716, 5.746, 17.262], [4.547, 3.782, 15.077], [6.031, 8.879, 11.476], [0.616, 5.105, 14.356], [9.78, 2.742, 19.618], [10.451, 8.781, 11.245], [3.598, 6.01, 17.168], [2.57, 9.2, 17.603], [0.23, 4.232, 19.913], [1.665, 8.957, 11.652]]}, "structure_after_r2SCAN": {"cell_angstrom": [10.5, 10.5, 29.0], "elements": "Si Si O O O O O Si O O Si O O O Si O O O Si O O Si Si O O O O Si O O O O Si O Si O Si O Si O O O O O Si O Si Si Si O O Si Si O O O O O O Si O O O O O Si O Si Si O Si O O O O Hf O Hf Hf Hf O O O O O O Hf Hf Hf O O O Hf Hf Hf O O O O O Hf O O O O Hf Hf O O Hf O Hf O O O Hf Hf O O O Hf Hf O O Hf O Hf Hf O Hf O Hf O O O O O O O O O O O O O O O Ge O O Ge O O O Ge O O Pr O O Ge O O O Pr Ge Ge", "tags": "00011101010000001100100100011011000111101101111110000000010110110001011022212212211211211212211211212222111122221212121212111122212211111111222211111111111111111111111", "positions_angstrom": [[7.484, 8.54, 6.098], [7.099, 0.85, 6.086], [1.597, 6.34, 5.756], [5.95, 0.939, 11.932], [5.798, 3.57, 11.83], [8.301, 10.205, 11.442], [4.735, 9.194, 8.764], [5.303, 7.417, 11.732], [6.748, 2.186, 5.22], [0.33, 0.633, 10.817], [2.865, 2.581, 6.223], [6.34, 3.605, 7.331], [8.898, 7.745, 6.145], [1.711, 3.65, 5.786], [1.023, 4.974, 6.397], [5.766, 0.5, 6.986], [3.207, 5.197, 11.94], [2.329, 5.566, 14.514], [5.43, 6.338, 5.861], [4.28, 2.982, 5.583], [8.207, 4.58, 11.839], [6.027, 9.98, 8.237], [9.657, 0.68, 7.917], [10.037, 2.949, 11.252], [5.428, 6.012, 7.477], [2.886, 7.628, 7.712], [1.308, 4.886, 7.999], [2.415, 10.015, 14.37], [1.879, 6.405, 9.964], [9.919, 5.189, 6.205], [6.64, 0.163, 9.551], [1.311, 0.699, 14.72], [6.574, 5.019, 8.113], [10.076, 2.051, 8.711], [5.82, 3.424, 5.79], [1.83, 2.718, 10.072], [6.707, 10.268, 11.118], [3.685, 2.192, 12.594], [3.291, 5.751, 10.415], [6.456, 7.503, 5.432], [4.408, 2.094, 10.084], [10.071, 5.257, 10.103], [7.07, 8.876, 7.646], [4.381, 6.962, 10.455], [6.717, 4.778, 11.306], [6.583, 4.818, 9.694], [9.763, 4.508, 11.505], [4.957, 2.2, 11.62], [9.678, 9.999, 10.606], [3.097, 2.569, 7.822], [2.08, 8.963, 5.626], [1.762, 10.338, 6.457], [2.645, 7.499, 6.108], [8.332, 1.097, 7.106], [2.472, 10.2, 7.9], [7.482, 9.965, 5.286], [10.321, 6.966, 8.156], [2.563, 8.986, 10.138], [4.007, 6.961, 5.418], [0.635, 5.899, 9.085], [4.392, 7.455, 13.11], [2.395, 1.121, 5.702], [9.398, 10.004, 9.006], [3.692, 4.521, 9.471], [0.201, 0.15, 6.786], [9.241, 6.435, 7.035], [7.943, 5.784, 7.726], [0.352, 2.114, 10.165], [3.154, 8.936, 8.634], [1.624, 7.382, 12.554], [3.254, 2.96, 9.353], [5.884, 4.93, 5.134], [5.724, 3.611, 21.719], [5.727, 7.112, 21.713], [8.252, 0.118, 21.914], [7.882, 1.837, 17.831], [8.249, 7.116, 21.91], [4.468, 0.111, 23.297], [0.188, 0.268, 19.585], [9.718, 3.614, 23.309], [2.998, 7.108, 21.904], [6.715, 7.298, 18.013], [1.591, 5.407, 20.19], [0.477, 0.124, 21.715], [1.636, 6.768, 18.167], [9.146, 0.193, 18.08], [4.469, 3.609, 23.302], [5.527, -0.022, 16.239], [3.056, 2.369, 14.432], [5.758, 1.863, 23.676], [6.355, 6.223, 11.93], [0.474, 3.612, 21.726], [9.718, 7.115, 23.298], [8.164, 8.945, 18.515], [5.71, 3.547, 19.611], [3.318, 1.857, 23.731], [7.076, 9.026, 15.883], [1.689, 3.735, 18.501], [0.51, 8.866, 23.66], [4.319, 8.632, 19.42], [1.886, 8.862, 22.192], [0.476, 7.11, 21.715], [3.002, 0.115, 21.906], [3.319, 8.859, 23.718], [6.742, 5.342, 20.108], [0.218, 7.214, 19.589], [2.962, 1.9, 18.485], [10.076, 5.466, 15.509], [8.568, 5.37, 23.73], [9.721, 0.116, 23.3], [5.729, 0.122, 21.717], [1.882, 1.862, 22.205], [4.667, 8.46, 16.415], [5.758, 8.863, 23.664], [9.77, 5.159, 19.342], [7.134, 5.364, 22.202], [5.145, 4.386, 16.507], [8.25, 3.615, 21.922], [3.838, 0.366, 14.833], [3.32, 5.364, 23.728], [5.532, 7.014, 19.695], [7.137, 8.866, 22.201], [1.47, 8.952, 19.834], [9.405, 2.737, 16.809], [5.28, -0.092, 19.631], [4.426, 1.741, 19.954], [4.467, 7.109, 23.292], [1.882, 5.359, 22.204], [8.571, 8.865, 23.728], [0.63, 1.818, 16.233], [0.508, 5.366, 23.676], [7.134, 1.866, 22.207], [4.114, 0.293, 17.782], [4.416, 3.29, 18.054], [9.498, 8.994, 19.99], [1.757, 1.628, 20.122], [4.19, 5.466, 19.579], [6.821, 8.823, 20.118], [9.422, 7.447, 17.998], [1.277, 0.54, 17.802], [8.57, 1.864, 23.736], [5.758, 5.363, 23.669], [0.51, 1.861, 23.679], [2.998, 3.611, 21.92], [6.859, 3.804, 17.795], [6.393, 5.931, 15.818], [0.147, 5.074, 12.712], [6.161, 7.588, 16.31], [6.7, 1.54, 16.23], [7.02, 1.985, 19.828], [2.934, 6.45, 13.157], [6.596, -0.106, 18.118], [2.153, 8.75, 15.262], [1.072, 3.186, 14.598], [2.666, 5.351, 18.571], [2.372, 9.934, 12.74], [2.517, 2.343, 16.489], [8.684, 5.323, 17.217], [4.576, 3.44, 14.951], [6.023, 8.835, 11.483], [0.677, 4.898, 14.362], [9.876, 2.295, 19.506], [10.443, 8.698, 11.159], [3.668, 5.561, 17.068], [2.61, 8.79, 17.517], [0.304, 3.793, 19.786], [1.642, 8.82, 11.595]]}, "notes_on_the_results": {"known_limit": "Where our DFT code holds a lanthanide's 4f shell in the core, it uses pslibrary's PAW files with an added f projector. That projector was set by agreement with VASP, so a repeat in VASP isn't wholly independent. "}, "run_times": ["melt and quench of 2 cells with the learned potential PET-MAD, 64 runs (167 atoms): 2,354 to 7,652 s each on 4 vCPUs (AMD EPYC, Intel Xeon).", "r²SCAN relaxation in our DFT code, 128 runs (167 atoms): 115 to 1,089 s each on 16 vCPUs (AMD EPYC, Intel Xeon).", "HSE06 single point in our DFT code, 4 runs (167 atoms): 449 to 905 s each on 16 vCPUs (AMD EPYC, Intel Xeon)."]}